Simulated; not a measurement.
{"film": "Ru", "face": "Ru(0001)", "precursor": "RuO4", "co_reactants": ["H2"], "about": "A calculated cycle of thermal atomic layer deposition (ALD), in growth on one face of the film itself, so it says nothing of nucleation on another material. Its values are calculated, and use a measurement only where they say so. The precursor and the process may never have been tried, and volatility wasn't calculated. * marks an adsorbed species, (g) a gas and (s) a solid. Formulas show which atoms are joined, and no multiple bonds.", "caveat": "In rev-vdW-DF2's tests of this slab with Cl, CO and an adatom, a finer k-mesh than the energies' moved an energy of adsorption by up to 0.01 eV (0.5%), a wider cell (where the site was the same) by 0.01 eV (0.6%), and more held layers by 0.07 eV (3.3%), where the percentages are of those energies' mean size.", "series": ["Thermal ALD on Ru(0001) with H2, in which the metal's precursor changes", "Thermal ALD on Ru(0001) from RuO4, in which the co-reactant changes", "Thermal ALD from RuO4 and H2, in which the film or its face changes"], "conditions": "RuO4 at 10 Pa for 2 s, then H2 at 100 Pa for 10 s, each followed by 5 s in vacuum.", "method": {"slab": "The slab was cut from the crystal at rev-vdW-DF2's lattice (a = 2.711, c = 4.276 Å), and is 6.4 Å thick, with its lowest 50% of atoms held.", "dft": "Plane-wave PAW DFT in our DFT code. Each adsorbed fragment and each step was calculated alone on a slab about 11 to 14 Å wide. Learned potentials proposed poses and paths, and rev-vdW-DF2 gave the structures and the adsorbates' harmonic vibrations. r²SCAN+rVV10, optB88-vdW and RPBE are single points on those. optB88-vdW is close kin to rev-vdW-DF2, so their agreement shows little. RPBE has no dispersion, and can leave a molecule unbound on those structures, which acts as a false barrier to its landing, so its kinetics means little for bulky precursors.", "network": "The steps were listed by rule: the loss of each ligand, the scissions of small fragments, chosen transfers of H and of ligands, and the ways to volatile products. A step outside that list may be faster. A metal complex or silane that any of our cycles doses is taken only in the pose in which it lands, even where a step makes it on the face. Some have a form that is lower by 0.2 to about 2 eV, so such a step can be far too slow.", "rates": "Harmonic transition-state theory, on the adsorbates' own modes less a saddle's lowest, with those under 50 cm⁻¹ raised to that, and ideal gases with their full entropy. There's no tunnelling, and equivalent paths count once. Diffusion and a molecule's landing in its adsorbed state are assumed to have no barrier. An atom joins or leaves a solid, with no barrier, as a bare adatom. On a flat face a lone one usually lies well above the solid, so the last ligand may leave more easily at a real step or island. A metal atom can also do so with one of the face's O, as at a kink, and in a further run with one halogen. Either can give etching, which may or may not be real. Where DFT's layers of a compound film's own elements, or of Al or Zn, gather into islands, atoms also pass straight between those and the solids, which can speed etching as well as growth, though a step's values are a lone adatom's. Other atoms first have to leave theirs.", "simulation": "Our own mean-field rate equations, with 15 sites a nm² and nothing fitted to measurements, ran from the clean face for up to 100 cycles. Residues can go on building up for thousands, so even a growth that isn't marked as still changing may later fall, or stop. By-products never return, one with a metal, Si or B but no C or H leaves no faster than its vapour pressure in that functional allows (where it isn't also a reactant, and the calculated solids and 100 Pa of O2 can make it up; RPBE's is often many powers of ten above the others', and can give false etching), and the face keeps its structure. In a cycle, residues stay on top and block the face, and a solid that their chemical potentials favour is only noted. The precursor was also run by itself, on the steps that all its cycles on this face share, and once more with its metal's carbides, nitrides, oxides and phosphides free to grow and one atomic layer of the film within reach. Any carbon of its own can also become graphite, with no barrier, in a third such run, and in no other. In those three its own O, and its N except on a nitride, are crowded as its other fragments are. No other solid has a surface of its own, so the model can miss the growth of an oxide that ends a real window. The cycles ended sooner only where they repeated exactly, or were very slow to integrate. Any others are marked as still changing if their deposit varied by over 5% plus 0.005 atoms a nm² in the last 30, unless they swing. A swing's mean can depend on the time steps. Bare foreign adatoms that are under 1e-20 a site name no solid, unless the face also holds islands of them, or bare carbon chains.", "crowding": "A fragment's binding weakens as in DFT's layers of it, or of one with the same two or more atoms other than H, and steeply beyond the densest, which a small cell can make too sharp for a large ligand. Any other, and NH3, is raised by the layer's spreading pressure times its van der Waals footprint, and if it's volatile by at most its binding. Any attraction in DFT's layers is left out, unless single atoms gather into islands. A gas with a calculated vapour pressure counts as volatile above 1e-4 Pa, a sharp switch that can itself start or stop the growth. Only this cycle's own layers lend their curves, so another cycle on this face may crowd the same fragment differently. A molecule that may lie on top of the layer takes almost no room, so one that evaporates slowly can pile up past a layer. A metal complex's saddle is raised as its reactants are, and any other by the mean of its two sides. There are no hydrogen bonds between unlike species, so NH3 and H2O are hindered too much. In 5678 of our rev-vdW-DF2 calculations of a fragment or a saddle in a layer of another, made after this rule was chosen, the mean rise was 0.52 eV, and 0.80 eV by this rule, whose mean error was 0.50 eV (77% of the rises' mean size). 40% of those layers were of O, CO, Cl or F, and 75% on pure metals. A full layer can jam, since a step's products need their whole size in it, which can give a false lack of growth. Growth can be very sensitive to those sizes: making one residue 7% smaller cut one cycle's a hundredfold, and giving fragments that differ only in H their own sizes, in place of one, moved some onsets by over 200 K, in several functionals alike. The model also assumes that H crowds only H, that bare metal atoms crowd only each other, that a co-reactant's own O, N, halogen, Si, B, Al or Zn species crowd only each other (but for O beside a halide or oxide precursor), and that all the rest crowd each other. In DFT's layers those groups do crowd each other. The assumption stands in for a real layer's defects and for reactions on top of it, so the groups' amounts can add up to more than a real face holds. One further run has a single group."}, "checks_against_measurements": ["This model missed our pass mark against published processes (70% of each outcome right, and temperatures within 50 K, better than guessing their median and 75% in order). So did an earlier version, whose cases guided its changes. It ran at its own doses, on flat faces, and is fitted to no case, but wasn't built blind to any. Growth counted, self-limited or not, at any temperature that the paper tried, unless one foreign solid stayed favoured. The figures are rev-vdW-DF2's. Its new cases are too few for a pass. Of 6 processes that grew the metal, it grew it in 3, but all of those are just old cases with one more dose. In 6 that grew an oxide or a nitride, it grew no metal, but nothing else either. For 7 precursors, its temperatures of decomposition were a mean 219 K from the published ones (42% of the absolute temperature; +162 K with its sign), or 120 K (23%; +40 K) if their carbon can become graphite, against 85 K for guessing their median. Many of the published ones are only upper bounds, and one is disputed. On the old cases, which are no test of the changes, it grew the metal in 19 of the 24 that did (RPBE in 4, and rev-vdW-DF2 in 2 if every adsorbate crowds every other), and wrongly in 3 of the 11 that didn't. It was off by 78 K (16%; +58 K) in 18 lowest reported temperatures of growth, against 47 K for guessing, and by 267 K (50%; +255 K) in 8 of decomposition, or 126 K (24%; +37 K) with graphite, against 86 K. Temperatures outside 50 to 650 °C count as those ends, and without graphite 9 of the 15 precursors didn't decompose below 650 °C. Most of the processes that grew the metal burn the ligands of Ru, Rh or Ir, and none confirms the model's growth from a chloride, or of a silicide or an aluminide.", "Against the tabulated enthalpies of 26 whole reactions of 12 precursors (halides, carbonyls and RuO₄), for each molecule of precursor, the mean absolute error was 1.57 eV (47% of the mean size) in rev-vdW-DF2, 1.59 (47%) in r²SCAN+rVV10, 1.94 (57%) in optB88-vdW and 1.76 (52%) in RPBE. Every one was too far uphill in every method, so the methods' spread doesn't show this error. VASP repeated three of them in all but RPBE, and was a further 0.05 to 0.36 eV uphill (2% to 13% of the error). In rev-vdW-DF2, 93 differences between them of over 0.3 eV (5.1 on average) were 15% off, and 95% had the right sign. So rev-vdW-DF2 missed our pass mark (0.5 eV and 15%). For 3 that burn two precursors' ligands, the mean absolute error was 5.53 eV (8.9% of the mean size) in rev-vdW-DF2, 4.46 (7.1%) in r²SCAN+rVV10, 5.67 (9.1%) in optB88-vdW and 4.88 (7.8%) in RPBE. So rev-vdW-DF2 missed our pass mark (the same).", "Against 15 barriers of small molecules on Ru, Rh, Ir and NiAl, derived from measurements (three are those of functionals that match molecular beams, one of them RPBE), the mean absolute error was 0.41 eV (46% of the mean size) in rev-vdW-DF2, 0.50 (55%) in r²SCAN+rVV10, 0.35 (39%) in optB88-vdW and 0.16 (18%) in RPBE. On average rev-vdW-DF2 put the 7 from the gas 0.56 eV (77%) too low, the 5 splittings on the surface 0.29 eV (31%) too low and the 3 recombinations 0.28 eV (22%) too high. In rev-vdW-DF2, 29 differences between them of over 0.2 eV (0.87 on average) were 58% off, and 86% had the right sign. So rev-vdW-DF2 missed our pass mark (0.2 eV and 25%, with differences under 50% off and 85% right in sign). RPBE met it. Trends between faces are barely tested. No measured case had a halogen, a precursor or a large ligand, or was on Mo or a silicide.", "Against 9 binding energies of H, O and small molecules on Ru, Rh and Ir, derived from measurements, the mean absolute error was 0.33 eV (29% of the mean size) in rev-vdW-DF2, 0.49 (43%) in r²SCAN+rVV10, 0.33 (29%) in optB88-vdW and 0.29 (25%) in RPBE. In rev-vdW-DF2, all of them were too strong. RPBE's error is mostly that of NH₃ and two alkanes, which it binds too weakly or not at all. In rev-vdW-DF2, 7 differences between them of over 0.2 eV (0.61 on average) were 25% off, and 100% had the right sign. So rev-vdW-DF2 missed our pass mark (0.2 eV and 25%, with differences under 50% off and 85% right in sign). Trends between faces are barely tested. No measured case had a halogen, a precursor or a large ligand, or was on Mo or a compound."], "this_network": {"fragments": 14, "steps": {"with a saddle": 18, "with no saddle on their lowest proposed path": 1}, "layers": 3}, "how_steps_are_given": "Each functional's list is the reaction energy and the barrier (electronic, in eV), and log10 of the rate constant per second at 200, 300 and 400 °C. All are for the bare face, and count from reactants that lie apart, so crowding changes them. A rate is the constant times each reactant's coverage, and a landing's is for one site at its dose's pressure. The bonds and the prefactor are rev-vdW-DF2's, and the prefactor goes with the electronic barrier at 300 °C. The lists of fastest steps rank only scissions, chosen transfers and desorption, and not additions or most other reverse steps, which may be faster.", "cycle": {"simulation": "rev-vdW-DF2's at 275 °C", "outcome": "self-limited growth", "its last cycle's balance for each Ru atom, to two figures, without traces but with side reactions, which an endless supply of gas can make huge": "RuO4(g) + 4 H2(g) → Ru(s) + 4 H2O(g)", "route": "One closed route along that cycle's net flows, for one unit of Ru. Others run beside it, so its net reaction needn't be the balance.", "net": {"reaction": "RuO4(g) + 4 H2(g) → Ru(s) + 4 H2O(g)", "electronic energy, and free energy at 200, 300 and 400 °C with each gas at 1 bar, in eV": {"rev-vdW-DF2": [-6.41, -5.45, -5.4, -5.34], "r²SCAN+rVV10": [-7.19, -6.22, -6.18, -6.12], "optB88-vdW": [-6.09, -5.13, -5.08, -5.02], "RPBE": [-5.98, -5.02, -4.97, -4.91]}, "agreement": "The functionals agree on the sign at 300 °C, where they differ by up to 1.21 eV, or 22% of its mean size.", "by_other_methods": {"about": "Enthalpy at 298 K, partly from measurement. The gases and the solid's free atoms are in each method, in Gaussians, with rev-vdW-DF2's vibrations. The atoms condense by their elements' measured enthalpies of sublimation (CRC Handbook, 2000), and a compound forms from its elements in rev-vdW-DF2. It has no spin–orbit coupling, whose lowering of a heavy atom would put deposition further downhill. No rate or simulation uses it. Against the tabulated enthalpies of 12 reductions of gaseous halides and oxides by H₂, the mean absolute error was 0.46 eV (20% of the mean size) in ωB97M-V, 0.55 (23%) in ωB97M(2) and 0.35 (15%) in CCSD(T). So ωB97M-V missed our pass mark (0.5 eV and 15%). On the 26 reactions by which the slabs' methods were checked, the mean absolute error was 0.72 eV (21% of the mean size) in ωB97M-V, 0.85 (25%) in ωB97M(2) and 0.32 (9.4%) in CCSD(T). On the 3 that burn ligands, the mean absolute error was 1.68 eV (2.7% of the mean size) in ωB97M-V, 1.68 (2.7%) in ωB97M(2) and 0.32 (2.1%) in CCSD(T) (on the 1 that gave a value). No scored case had Rh or Ir.", "enthalpy_at_25_°C_eV": {"CCSD(T)": -7.99, "ωB97M-V": -9.75, "ωB97M(2)": -7.31}}}, "doses": [{"dose": "RuO4", "sum": "RuO4(g) → Ru(s) + 4 O*", "steps": [{"step": "RuO4(g) → RuO4*", "rev-vdW-DF2": [-4.7, 0.0, 3.8, 3.8, 3.7], "r²SCAN+rVV10": [-5.44, 0.0, 3.8, 3.8, 3.7], "optB88-vdW": [-4.7, 0.0, 3.8, 3.8, 3.7], "RPBE": [-2.85, 0.0, 3.8, 3.8, 3.7]}, {"step": "RuO4* → RuO3* + O*, with no saddle by assumption", "note": "Many starts of RuO4* fell apart as they relaxed on the learned potential PET-MAD, so the simulation lets it split and rejoin with no saddle, beside any path that has one. DFT didn't test that.", "reaction_energy_eV": {"rev-vdW-DF2": -1.22, "r²SCAN+rVV10": -1.35, "optB88-vdW": -1.2, "RPBE": -1.35}}, {"step": "RuO3* → RuO2* + O*", "rev-vdW-DF2": [-0.76, 0.35, 9.2, 9.8, 10.3], "r²SCAN+rVV10": [-0.84, 0.37, 9.0, 9.7, 10.1], "optB88-vdW": [-0.76, 0.34, 9.2, 9.9, 10.3], "RPBE": [-0.4, 0.48, 7.8, 8.7, 9.3], "bonds_at_the_saddle": "Ru–O 2.14 Å", "log10_prefactor": 12.9}, {"step": "RuO2* → RuO* + O*", "rev-vdW-DF2": [-0.41, 0.2, 10.8, 11.2, 11.4], "r²SCAN+rVV10": [-0.41, 0.19, 10.9, 11.3, 11.5], "optB88-vdW": [-0.41, 0.2, 10.8, 11.2, 11.5], "RPBE": [-0.72, 0.21, 10.7, 11.1, 11.4], "bonds_at_the_saddle": "Ru–O 2.40 Å", "log10_prefactor": 13.0}, {"step": "RuO* → Ru(s) + O*, as at a kink, with no saddle by assumption", "reaction_energy_eV": {"rev-vdW-DF2": -1.85, "r²SCAN+rVV10": -2.03, "optB88-vdW": -1.77, "RPBE": -1.39}}]}, {"dose": "H2", "sum": "4 H2(g) + 4 O* → 4 H2O(g)", "steps": [{"step": "H2(g) → H2*", "times": "4", "rev-vdW-DF2": [-0.52, 0.0, 5.8, 5.7, 5.7], "r²SCAN+rVV10": [-0.69, 0.0, 5.8, 5.7, 5.7], "optB88-vdW": [-0.44, 0.0, 5.8, 5.7, 5.7], "RPBE": [-0.28, 0.0, 5.8, 5.7, 5.7]}, {"step": "H2* → 2 H*, with no saddle by assumption", "times": "4", "note": "Many starts of H2* fell apart as they relaxed on the learned potential PET-MAD, so the simulation lets it split and rejoin with no saddle, beside any path that has one. DFT didn't test that.", "reaction_energy_eV": {"rev-vdW-DF2": -0.71, "r²SCAN+rVV10": -0.77, "optB88-vdW": -0.67, "RPBE": -0.66}}, {"step": "H* + O* → OH*", "times": "8", "rev-vdW-DF2": [0.73, 1.64, -3.7, -0.7, 1.5], "r²SCAN+rVV10": [0.81, 1.77, -5.1, -1.8, 0.5], "optB88-vdW": [0.7, 1.64, -3.7, -0.7, 1.5], "RPBE": [0.67, 1.62, -3.5, -0.5, 1.6], "bonds_at_the_saddle": "O–H 1.33 Å", "log10_prefactor": 13.8}, {"step": "2 OH* → H2O* + O*", "times": "4", "rev-vdW-DF2": [-0.2, 0.33, 9.9, 10.3, 10.6], "r²SCAN+rVV10": [-0.18, 0.43, 8.9, 9.5, 10.0], "optB88-vdW": [-0.21, 0.33, 9.9, 10.4, 10.7], "RPBE": [-0.39, 0.18, 11.5, 11.7, 11.8], "bonds_at_the_saddle": "O–H 1.30 Å, H–O 1.16 Å", "log10_prefactor": 13.3}, {"step": "H2O* → H2O(g)", "times": "4", "rev-vdW-DF2": [0.61, 0.61, 9.0, 9.9, 10.6], "r²SCAN+rVV10": [0.74, 0.74, 7.6, 8.8, 9.6], "optB88-vdW": [0.61, 0.61, 9.0, 10.0, 10.6], "RPBE": [0.17, 0.17, 13.0, 13.1, 13.1], "log10_prefactor": 15.3}]}]}, "competing_reactions": {"fastest_steps_of_each_reactant_and_ligand": {"RuO4*": [{"step": "RuO4* → RuO3* + O*, with no saddle by assumption", "values": "as above"}, {"step": "RuO4* → RuO3* + O*", "note": "In DFT further bonds parted beyond its top.", "rev-vdW-DF2": [-1.22, 0.13, 10.3, 10.6, 10.7], "r²SCAN+rVV10": [-1.35, 0.08, 10.8, 11.0, 11.1], "optB88-vdW": [-1.2, 0.14, 10.1, 10.4, 10.6], "RPBE": [-1.35, 0.22, 9.3, 9.7, 10.0], "bonds_at_the_saddle": "Ru–O 2.11 Å", "log10_prefactor": 11.7}, {"step": "RuO4* → RuO4(g)", "rev-vdW-DF2": [4.7, 4.7, -33.4, -24.8, -18.8], "r²SCAN+rVV10": [5.44, 5.44, -41.3, -31.3, -24.3], "optB88-vdW": [4.7, 4.7, -33.4, -24.8, -18.8], "RPBE": [2.85, 2.85, -13.8, -8.6, -5.0], "log10_prefactor": 16.5}], "H2*": [{"step": "H2* → 2 H*", "rev-vdW-DF2": [-0.71, 0.04, 13.0, 13.1, 13.1], "r²SCAN+rVV10": [-0.77, 0.02, 13.0, 13.1, 13.1], "optB88-vdW": [-0.67, 0.05, 13.0, 13.1, 13.1], "RPBE": [-0.66, 0.04, 13.0, 13.1, 13.1], "bonds_at_the_saddle": "H–H 1.18 Å", "log10_prefactor": 13.4}, {"step": "H2* → H2(g)", "rev-vdW-DF2": [0.52, 0.52, 9.1, 9.9, 10.5], "r²SCAN+rVV10": [0.69, 0.69, 7.3, 8.5, 9.3], "optB88-vdW": [0.44, 0.44, 9.9, 10.6, 11.1], "RPBE": [0.28, 0.28, 11.6, 12.0, 12.3], "log10_prefactor": 14.5}, {"step": "H2* + O* → OH* + H*", "rev-vdW-DF2": [0.02, 1.13, 1.0, 3.0, 4.4], "r²SCAN+rVV10": [0.04, 1.28, -0.6, 1.7, 3.3], "optB88-vdW": [0.03, 1.12, 1.1, 3.1, 4.5], "RPBE": [0.01, 1.08, 1.5, 3.4, 4.8], "bonds_at_the_saddle": "H–H 1.00 Å, H–O 1.37 Å", "log10_prefactor": 13.0}]}, "the_precursor_alone": {"about": "One dose and purge of the precursor on the clean face at 400 °C, in rev-vdW-DF2's simulation.", "gases_given_off_less_taken_up_per_nm2": {"RuO4(g)": -3.5, "RuO3(g)": 0.018}, "left_on_each_nm2": {"O*": 14}, "one_of_its_routes": "RuO4(g) → Ru(s) + 4 O*", "steps": [{"step": "RuO4(g) → RuO4*", "values": "as above"}, {"step": "RuO4* → RuO3* + O*, with no saddle by assumption", "values": "as above"}, {"step": "RuO3* → RuO2* + O*", "values": "as above"}, {"step": "RuO2* → RuO* + O*", "values": "as above"}, {"step": "RuO* → Ru(s) + O*, as at a kink, with no saddle by assumption", "values": "as above"}]}, "by_thermodynamics": {"about": "Each reactant's most favourable overall reaction by itself or with the film, whatever its rate, among the calculated solids and this network's gases, by rev-vdW-DF2's free energy at 300 °C.", "RuO4": {"reaction": "Ru(s) + RuO4(g) → 2 RuO2(s)", "electronic energy, and free energy at 200, 300 and 400 °C with each gas at 1 bar, in eV": {"rev-vdW-DF2": [-3.74, -2.61, -2.39, -2.17], "r²SCAN+rVV10": [-4.71, -3.58, -3.36, -3.14], "optB88-vdW": [-4.13, -3.0, -2.77, -2.55], "RPBE": [-1.54, -0.41, -0.18, 0.04]}, "agreement": "The functionals agree on the sign at 300 °C, where they differ by up to 3.18 eV, or 146% of its mean size."}, "H2": "none"}, "decomposition_in_the_gas": {"method": "Single points in Gaussian bases in our DFT code, on PBE0-D3(BJ) structures, for the single steps that a search with the learned potential OrbMol-v2 found likeliest. Saddles have transition-state theory's rates, and bonds that break without one a ceiling, from rejoining at every collision. The rates are for 10 Pa of the vapour in 100 Pa of N2, and are forward ones alone, so less is lost where the products rejoin. Surfaces, chains and routes of several steps aren't counted, and can be far faster. Against 5 measured rates of silanes' and aluminium alkyls' eliminations at high pressure, the rates were off by a mean factor of 18.1 in ωB97M-V, 19.8 in PBE0-D3(BJ) and 86.0 in r²SCAN-D4. As free-energy barriers, in ωB97M-V, 8 differences between them of over 0.2 eV (0.68 on average) were 29% off, and 100% had the right sign. So ωB97M-V missed our pass mark (tenfold, with differences under 50% off and 85% right in sign). No transition metal's rate was checked, nor the slowing at low pressure. These rates aren't in the simulation.", "RuO4": {"fastest_at_400_°C": "RuO4 → RuO3 + O", "doubts": ["Some of these results are doubtful; see the notes after them."], "log10 of a ceiling on the calculated channels' forward rate per second at 200, 300 and 400 °C": {"ωB97M-V": [-20.2, -14.3, -10.3], "PBE0-D3(BJ)": [-25.2, -18.4, -13.7], "r²SCAN-D4": [-33.4, -25.1, -19.3], "ωB97M(2)": [-27.5, -20.3, -15.3], "CCSD(T)": [-25.0, -18.2, -13.6]}, "notes_on_the_results": {"doubts": ["The total lacks RuO4 → RuO2 + O2, which has no rate but may be faster."]}}, "H2": {"fastest_at_400_°C": "H2 → 2 H", "log10 of a ceiling on the calculated channels' forward rate per second at 200, 300 and 400 °C": {"ωB97M-V": [-39.8, -31.6, -25.8], "PBE0-D3(BJ)": [-38.0, -30.1, -24.5], "r²SCAN-D4": [-39.4, -31.3, -25.6], "ωB97M(2)": [-39.8, -31.6, -25.8], "CCSD(T)": [-40.2, -31.9, -26.1]}}}}, "simulated_growth": {"about": "Simulated every 25 °C. Growth is the metal's atoms a nm² in the last cycle, and counts from 0.15. It's unlimited, as in chemical vapour deposition, if it's over 30 or if a dose of the precursor by itself still deposits over a quarter as much after 200 to 1,900 s of it, on the shared steps, which lack any traps or routes that this cycle's add. That deposit may then still be changing, by tenfold or more. What one reactant deposits otherwise is named at about that share, and etching is a net loss of the metal. Such rates assume an endless supply of gas. Self-limited growth needn't be saturated, since the cycle may clear the residues that stop a reactant by itself. A window is where growth is self-limited, the metal's share of the deposit is within 9 at.% of the film's, the precursor doesn't go on depositing with its residues, and no foreign solid is named. One is named only if it's favoured at the end of every dose (in unlimited growth, of the precursor's), among the elements and the incomplete set of compounds, nearly all binary, that were calculated. The face also has to hold over one atom a nm² of each of its foreign elements, even if only in whole ligands, so a solid may be favoured within a window too. Of several, the one that gains most for each of its atoms is named, though another may be more stable. All four functionals put every checked deposition from a halide, a carbonyl or RuO4 too far uphill, by about half of its enthalpy's mean size, so a lack of growth, or etching, may be false even where they agree.", "doubt": "RuO3 leaves as fast as its vapour pressure in the model allows at 425 to 650 °C in rev-vdW-DF2; 625 to 650 °C in r²SCAN+rVV10; 450 to 650 °C in optB88-vdW. That rate is an upper bound, and the pressure can be several powers of ten off, so any etching, onset or end of growth there is unsure.", "rev-vdW-DF2": {"outcomes": {"50 °C": "no growth of Ru", "75 to 100 °C": "no growth of Ru, with solid RuO2 favoured", "125 °C": "no growth of Ru", "150 to 650 °C": "self-limited growth"}, "°C": [100, 150, 200, 250, 300, 350, 400], "Ru in a cycle": [0.068, 0.45, 2.1, 2.5, 2.6, 2.7, 2.9], "Ru from the precursor alone": [0.013, 0, 0, 0, 0, 0, 0], "at_125_°C_where_the_cycles_give_no_growth": {"left_on_each_nm2": {"O*": 13, "H*": 2.0}, "most_limiting_step": "H* + O* → OH*, in the dose and purge of H2. Its barrier on the bare face is 1.64 eV. Made ten times faster both ways, it raises the growth a few cycles later from 0.11 to 0.68, the most of 8 tried that pile up no residue. Over the last 20 of 200 more cycles the mean growth is 0.68 with that haste, and 0.11 without."}}, "r²SCAN+rVV10": {"outcomes": {"50 °C": "no growth of Ru, with solid RuO2 favoured", "75 °C": "no growth of Ru", "100 to 600 °C": "self-limited growth", "625 °C": "self-limited growth; the precursor by itself deposits more if its residues can form RuO2", "650 °C": "unlimited growth, with solid RuO2 favoured; the precursor by itself deposits more if its residues can form RuO2"}, "°C": [100, 150, 200, 250, 300, 350, 400], "Ru in a cycle": [0.71, 0.47, 1.5, 2.6, 2.6, 3.0, 3.2], "Ru from the precursor alone": [0, 0.0074, 0.016, 0.0093, 0, 0, 0], "at_75_°C_where_the_cycles_give_no_growth": {"left_on_each_nm2": {"H*": 13, "RuO4*": 3.2, "RuO3*": 1.6, "O*": 0.26}, "most_limiting_step": "RuO4* + H* → RuO3(OH)*, in the dose and purge of H2. Its barrier on the bare face is 0.84 eV. Made ten times faster both ways, it raises the growth a few cycles later from 0.088 to 0.23, the most of 7 tried that pile up no residue. Over the last 20 of 200 more cycles the mean growth is 0.23 with that haste, and 0.088 without."}}, "optB88-vdW": {"outcomes": {"50 to 125 °C": "no growth of Ru, with solid RuO2 favoured", "150 °C": "self-limited growth, with solid RuO2 favoured", "175 to 625 °C": "self-limited growth", "650 °C": "self-limited growth; the precursor by itself deposits more if its residues can form RuO2"}, "°C": [100, 150, 200, 250, 300, 350, 400], "Ru in a cycle": [0.041, 0.3, 1.8, 2.5, 2.5, 2.6, 2.7], "Ru from the precursor alone": [0.0052, 0, 0, 0, 0, 0, 0], "at_125_°C_where_the_cycles_give_no_growth": {"left_on_each_nm2": {"O*": 14, "H*": 0.12}, "most_limiting_step": "H* + O* → OH*, in the dose and purge of H2. Its barrier on the bare face is 1.64 eV. Made ten times faster both ways, it raises the growth a few cycles later from 0.073 to 0.45, the most of 8 tried that pile up no residue. Over the last 20 of 200 more cycles the mean growth is 0.45 with that haste, and 0.073 without."}}, "RPBE": {"outcomes": {"50 to 150 °C": "no growth of Ru", "175 to 400 °C": "self-limited growth", "425 to 650 °C": "etching"}, "°C": [100, 150, 200, 250, 300, 350, 400], "Ru in a cycle": [0, 0.041, 0.82, 1.8, 1.8, 1.6, 0.16], "Ru from the precursor alone": [0, 0, 0, 0, 0, -0.19, -1.5], "at_150_°C_where_the_cycles_give_no_growth": {"left_on_each_nm2": {"O*": 12}, "most_limiting_step": "H* + O* → OH*, in the dose and purge of H2. Its barrier on the bare face is 1.62 eV. Made ten times faster both ways, it raises the growth a few cycles later from 0.041 to 0.57, the most of 7 tried that pile up no residue. Over the last 20 of 200 more cycles the mean growth is 0.57 with that haste, and 0.041 without."}}, "rev-vdW-DF2, if every adsorbate crowds every other": {"50 to 225 °C": "no growth of Ru, with solid RuO2 favoured", "250 to 650 °C": "self-limited growth"}}, "one_simulated_cycle": {"about": "Cycle 3 of rev-vdW-DF2's simulation at 275 °C, on each nm². Only the largest amounts are given.", "doses": [{"dose": "RuO4", "gases_given_off_less_taken_up": {"RuO4(g)": -2.5}, "left_after_its_purge": {"O*": 14}}, {"dose": "H2", "gases_given_off_less_taken_up": {"H2(g)": -10, "H2O(g)": 10}, "left_after_its_purge": {"O*": 3.8}}]}, "simulated_window_up_to_400_°C": {"rev-vdW-DF2": "150 to 400 °C", "r²SCAN+rVV10": "100 to 400 °C", "optB88-vdW": "175 to 400 °C", "RPBE": "175 to 400 °C", "agreement": "All have one, and share 175 to 400 °C.", "rev-vdW-DF2, if every adsorbate crowds every other": "250 to 400 °C", "caveat": "Within rev-vdW-DF2's window, a long dose of the precursor by itself favours solid RuO2. It might go on decomposing on that solid, which the model can't show, so a real window may end far lower.", "solids_within_a_cycle": "At 275 °C rev-vdW-DF2 favours solid RuO2 after RuO4, by 0.18 eV an atom. The model keeps such atoms on top, for another dose to remove, so a real film may be less pure, or that solid.", "self-limited growth, without the window's other conditions": {"rev-vdW-DF2": "150 to 400 °C", "r²SCAN+rVV10": "100 to 400 °C", "optB88-vdW": "150 to 400 °C", "RPBE": "175 to 400 °C"}}}